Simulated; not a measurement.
{"formula": "Ag2S3", "space_group": "Fdd2", "property": "Pockels effect", "method": {"name": "r²SCAN perturbation theory for χ⁽²⁾, the Raman tensors and the Born charges, and r²SCAN+rVV10 finite displacements for the vibrations at Γ, in a clamped cell at 0 K and at low optical frequency", "program": "The DFT code, with our own scripts for combining those by Veithen, Gonze and Ghosez's formula", "known_error": "In our tests on three crystals whose gaps in r²SCAN are under 1.5 eV, CdSe's r was 0.9 times the measured one, GaAs's 1.4 times, and CuCl's had the wrong sign."}, "notes": ["r is in Voigt's notation, with x, y and z along a, b and c. Symmetry gives the entries that aren't listed, and all change sign in the inverted crystal.", "Each largest value is over all polarisations of the light and directions of the field. The field's sense, which isn't given, is the one that makes r positive, and its parts' signs follow that.", "A field E changes the refractive index n by −n³rE/2.", "The remaining notes are on the crystal's structure and ground state.", "r²SCAN+rVV10 puts Cu's and Ag's filled d levels too high, so such a compound's gap is typically 0.6 to 1.1 eV too narrow, and can close."], "values": {"largest_r_pm_per_V": 2.42, "largest_n3r_pm_per_V": 50.7, "largest_n3r_over_the_permittivity_along_the_field_pm_per_V": 5.56, "of_the_largest_r": {"light_polarised": "at θ = 47° from z and φ = 0° from x", "field": "at θ = 46° from z and φ = 180° from x", "electrons_part_pm_per_V": 0.63, "ions_part_pm_per_V": 1.79, "clamped_permittivity_along_the_field": 10.6, "vibrations_that_give_most": [{"frequency_cm-1": 45, "part_pm_per_V": 2.51, "kinetic_energy": "78% on Ag and 22% on S"}, {"frequency_cm-1": 79, "part_pm_per_V": -0.77, "kinetic_energy": "87% on Ag and 13% on S"}]}, "of_the_largest_n3r": {"light_polarised": "at θ = 65° from z and φ = 0° from x", "field": "at θ = 37° from z and φ = 180° from x", "refractive_index": 2.848, "r_pm_per_V": 2.19, "electrons_part_pm_per_V": -0.26, "ions_part_pm_per_V": 2.46, "vibrations_that_give_most": [{"frequency_cm-1": 45, "part_pm_per_V": 2.68, "kinetic_energy": "78% on Ag and 22% on S"}, {"frequency_cm-1": 79, "part_pm_per_V": -0.48, "kinetic_energy": "87% on Ag and 13% on S"}]}, "of_the_largest_n3r_over_the_permittivity": {"light_polarised": "along a", "field": "along c", "refractive_index": 2.978, "r_pm_per_V": 1.79, "electrons_part_pm_per_V": -1.95, "ions_part_pm_per_V": 3.74, "clamped_permittivity_along_the_field": 8.52, "vibrations_that_give_most": [{"frequency_cm-1": 45, "part_pm_per_V": 3.21, "kinetic_energy": "78% on Ag and 22% on S"}]}, "r_pm_per_V": {"r13": 1.79, "r51": -1.75, "r33": 1.54, "r23": 1.21, "r42": 0.71}, "electrons_parts_pm_per_V": {"r13": -1.95, "r51": -3.0, "r33": -2.51, "r23": 0.47, "r42": 0.54}, "ions_parts_pm_per_V": {"r13": 3.74, "r51": 1.25, "r33": 4.05, "r23": 0.74, "r42": 0.16}, "refractive_indices_for_light_polarised": {"along a": 2.978, "along b": 2.584, "along c": 2.398}}, "structure": {"cell": {"a": 12.162, "b": 16.744, "c": 4.385}, "sites": [["Ag", "16b", 0.049, 0.2071, 0], ["S", "8a", 0, 0, 0.3305], ["S", "16b", 0.1077, 0.0624, 0.0461]], "relaxed_in": "r²SCAN+rVV10", "starting_structure": "a calculated one from the Alexandria database"}, "ground_state": {"method": "r²SCAN+rVV10", "program": "dft", "energy_above_hull_meV_per_atom": 113, "magnetic_order": "none"}, "notes_on_the_results": {"notes": ["The electrons' response keeps r²SCAN's own gap, which is about 1.0 eV on its k-mesh, though a mesh can miss the band edges. The cell is clamped, as above its acoustic resonances, so the part that a piezoelectric strain adds is left out.", "An assumed error of 0.06 eV/Å² in the force constants could change the largest r by about 0.36 pm/V.", "An assumed error of 0.06 eV/Å² in the force constants could change the r in the largest n³r by about 0.35 pm/V.", "An assumed error of 0.06 eV/Å² in the force constants could change the r in the largest n³r over the permittivity by about 0.37 pm/V."]}, "run_times": {"this_property": ["r²SCAN DFPT Raman tensors and χ⁽²⁾ with their ground state (10 atoms, 81 k-points, 375-point k-mesh for the density and further k-points of its own for the field's response): 4.3 min on 16 vCPUs (AMD EPYC).", "r²SCAN+rVV10 finite-difference Γ-point phonons with their ground state (10 atoms, 160 k-points): 6.0 min on 4 vCPUs (Intel Xeon Platinum 8375C).", "r²SCAN DFPT permittivity and Born charges with their ground state (10 atoms, 160 k-points, further k-points of its own for the field's response): 3.0 min on 4 vCPUs (Intel Xeon 6975P-C).", "Together these used 1.8 vCPU-hours."]}}